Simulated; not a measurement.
{"material": "amorphous SiO₂/largely crystalline HfO₂ with an oxide layer of 75% Mo and 25% Ta", "family": "dipole layers between amorphous silica and largely crystalline hafnia", "design": {"dopant": "Ta", "codopant": "Mo", "share": 75}, "added_cations_1e14_per_cm2": {"Mo": 5.44, "Ta": 1.81}, "method": "Learned potentials made this structure. NEP89 quenched the two films, and PET-MAD relaxed them, and then, with every mass set to 25 u, melted the middle of the stack at 5000 K, held it at 3200 K for 4.5 ps, cooled it to 1400 K in 9 ps and then to 100 K, and relaxed it. r²SCAN at 500 eV (PAW, Γ point, dipole correction) then relaxed it for up to 12 steps, towards 0.12 eV/Å. Atoms tagged 0 stayed where the potentials put them, and those tagged 2 moved as one body. The undoped stacks' and crystalline oxides' values were calculated beforehand in the DFT code, with the same PAW files. A threshold shift is the vacuum step of a blank, which is the same stack with a layer of HfO₂, less this stack's.", "check_against_measurements": "This method missed its check: for six elements, differences between mean shifts were 0.32 V off, where 0.25 was allowed and predicting no change gives 0.44. That supports a large change's direction, and not its size. The other quantities are unchecked. No measured shift was compared for Mo.", "limits": "There is no silicon channel, gate metal or fixed charge, and the layer was put at the interface by hand. The potentials have no explicit long-range electrostatics. PET-MAD's energies favour large dipoles more than r²SCAN's do, so it probably exaggerates differences between layers. The slab's free faces can set its gap. The melt's height is fixed by an assumed volume for each oxide, which the added thickness mostly repeats.", "note": "This is one small glass. Its step scatters from glass to glass by 0.6 to 1.2 V, depending on the layer, so only the mean of many is a prediction. A state's shares are as the DFT code divides it among the atoms, and another division would give other shares.", "zero_of_the_shifts": "The blank only adds HfO₂ to HfO₂, which should shift nothing, yet its vacuum step lies 0.26 ± 0.05 V from that of the stack with no layer, for an unknown cause. So the zero of these shifts is unsure by about that much, and those from the blank were mostly more negative than the measured ones.", "threshold_shift_of_all_cells_V": {"mean": -0.42, "standard_error": 0.08, "cells": 127, "mean_from_the_stack_with_no_layer": -0.156}, "r2SCAN": {"vacuum_step_hafnia_less_silica_eV": -1.399, "slab_gap_eV": 2.16, "highest_filled_state_shares": {"O": 0.95, "Si": 0.0, "Hf": 0.05, "Mo": 0.0, "Ta": 0.0}, "lowest_empty_state_shares": {"O": 0.37, "Si": 0.01, "Hf": 0.02, "Mo": 0.59, "Ta": 0.01}, "threshold_shift_V": -0.193, "largest_force_left_eV_per_angstrom": 0.368, "dopants": {"Mo": {"effective_coordination_number": 4.29, "oxygen_bond_angstrom": 1.819, "share_of_its_oxygens_on_Si": 0.12, "share_of_its_oxygens_on_Hf": 0.48}, "Ta": {"effective_coordination_number": 4.91, "oxygen_bond_angstrom": 1.924, "share_of_its_oxygens_on_Si": 0.0, "share_of_its_oxygens_on_Hf": 0.73}}, "Si_O_Si_bridges": 46, "oxygens_on_one_Si": 4, "O_O_bonds": 0}, "structure_from_the_learned_potentials": {"cell_angstrom": [10.5, 10.5, 30.0], "elements": "O O O Si O Si O Si O O O Si Si O Si O Si O O Si O O O Si Si O O O Si Si O Si O Si O Si O Si O Si O O Si O Si O O O O Si O O O O O O O O O O Si O Si O Si O O O O O Si O O O O O Hf O Hf Hf Hf Hf O O O O Hf O O Hf O O Hf O O Hf O O Hf O O O Hf O O O O Hf O Hf Hf O O O Hf O Hf O Hf O Hf O O Hf O O O O O O O O O O Hf Hf O Hf O Hf O O Hf O O O O O Mo Mo O O O O O Ta Mo Mo O Ta O O O O O O O Mo O O O O Mo O O", "tags": "0001011001011100000101101101110001101010100110110100101011000011010100011111211122112121222222122211211121212212221112121112222121121121221221121111111111111111111111111111111", "positions_angstrom": [[5.747, 2.725, 7.4], [1.735, 3.892, 5.431], [0.318, 4.396, 7.578], [6.354, 2.983, 8.905], [6.294, 5.914, 7.26], [4.717, 3.149, 11.36], [1.608, 3.739, 9.834], [0.259, 4.372, 5.95], [9.318, 0.576, 5.169], [8.989, 6.632, 11.722], [5.131, 6.697, 5.164], [9.742, 9.698, 10.484], [0.597, 4.821, 9.146], [0.644, 2.042, 11.773], [8.843, 1.992, 5.83], [10.344, 5.91, 5.547], [7.461, 5.685, 8.362], [9.013, 8.357, 5.809], [1.593, 8.544, 7.533], [6.718, 9.09, 10.753], [6.5, 4.325, 5.209], [5.609, 9.009, 9.581], [10.053, 10.1, 12.028], [5.953, 2.95, 5.811], [1.507, 7.95, 9.056], [6.533, 7.79, 11.752], [3.918, 0.04, 8.396], [8.517, 1.69, 12.163], [9.053, 4.983, 11.627], [4.218, 8.944, 8.764], [9.634, 3.344, 5.34], [9.035, 6.769, 6.011], [1.346, 0.962, 8.202], [1.8, 3.065, 11.314], [5.911, 2.329, 12.068], [6.416, 5.857, 5.63], [0.365, 8.699, 9.909], [2.049, 9.017, 6.051], [7.056, 1.791, 9.783], [10.226, 0.905, 8.232], [7.157, 6.589, 9.632], [4.352, 7.884, 7.503], [3.193, 3.701, 6.159], [1.195, 6.342, 9.119], [7.403, 6.547, 11.228], [0.735, 9.336, 5.193], [2.985, 8.329, 9.653], [7.377, 4.918, 11.536], [9.304, 1.963, 7.398], [7.094, 1.448, 11.404], [8.743, 6.346, 7.584], [9.842, 10.011, 7.506], [9.837, 4.668, 10.235], [4.4, 3.028, 5.246], [8.264, 9.07, 10.222], [3.531, 5.275, 6.64], [5.135, 3.535, 9.836], [3.279, 2.367, 11.313], [7.236, 1.981, 5.494], [2.794, 10.474, 6.158], [9.833, 9.723, 5.906], [7.792, 6.409, 5.056], [10.037, 1.14, 12.594], [7.54, 2.905, 19.131], [3.943, 6.858, 6.266], [9.773, 0.671, 9.75], [7.516, 4.09, 8.679], [6.761, 4.905, 15.046], [2.828, 7.73, 5.453], [3.059, 2.506, 7.281], [2.815, 0.906, 7.511], [6.588, 10.428, 11.62], [6.657, 5.549, 18.406], [5.659, 8.05, 21.307], [4.527, 6.026, 16.461], [9.338, 1.592, 17.265], [0.45, 5.581, 24.514], [2.271, 7.374, 21.282], [7.37, 1.568, 17.296], [0.356, 1.142, 20.939], [2.201, 8.245, 23.409], [7.449, 5.582, 24.514], [0.715, 7.979, 19.183], [5.288, 1.085, 16.645], [7.45, 6.834, 22.93], [2.34, 2.791, 21.205], [9.199, 8.245, 23.412], [3.669, 5.031, 19.962], [7.447, 4.11, 23.126], [5.696, 2.994, 23.416], [0.448, 9.36, 23.126], [9.198, 4.434, 24.941], [7.45, 0.329, 24.52], [7.447, 1.583, 22.938], [9.144, 2.792, 21.303], [0.449, 0.328, 24.52], [5.704, 9.682, 24.941], [2.199, 4.431, 24.944], [3.844, 2.524, 16.74], [0.438, 2.438, 19.393], [7.452, 9.362, 23.123], [4.209, 7.734, 19.345], [7.457, 6.918, 20.776], [3.883, 2.698, 18.947], [5.694, 1.626, 24.892], [10.058, 4.589, 17.782], [2.197, 6.874, 24.882], [0.33, 6.83, 20.78], [5.699, 6.876, 24.884], [3.948, 5.581, 24.512], [9.386, 3.847, 19.564], [3.946, 4.108, 23.124], [9.197, 9.68, 24.944], [9.2, 1.624, 24.892], [5.475, 9.419, 19.581], [0.755, 4.959, 20.218], [2.076, 3.71, 19.352], [2.196, 1.621, 24.895], [0.445, 1.427, 16.129], [5.696, 4.436, 24.938], [5.552, 4.046, 19.522], [5.685, 2.797, 21.11], [4.455, 9.377, 14.973], [2.197, 2.991, 23.419], [0.449, 6.833, 22.929], [3.949, 6.834, 22.928], [2.201, 9.679, 24.939], [5.869, 5.583, 20.881], [9.201, 6.874, 24.886], [0.458, 10.009, 16.718], [5.642, 0.242, 21.14], [0.449, 1.581, 22.937], [2.072, 0.191, 20.983], [1.745, 2.932, 17.076], [9.197, 2.993, 23.418], [3.781, 1.238, 20.748], [3.946, 1.582, 22.937], [5.702, 8.245, 23.41], [9.186, 7.927, 21.34], [3.951, 0.328, 24.519], [3.954, 9.361, 23.125], [8.863, 5.606, 20.334], [7.42, 1.335, 20.748], [0.449, 4.108, 23.127], [1.696, 4.793, 14.961], [4.476, 4.427, 12.34], [3.521, 6.342, 13.88], [3.973, 0.071, 19.108], [6.08, 5.421, 16.635], [3.206, 4.713, 13.706], [2.182, 5.207, 17.77], [10.394, 1.155, 14.179], [0.781, 6.808, 16.315], [2.778, 8.74, 17.107], [5.514, 9.094, 17.458], [0.934, 8.364, 17.387], [4.135, 9.9, 16.518], [8.72, 4.08, 14.81], [3.92, 3.564, 14.98], [4.064, 6.707, 20.813], [10.271, 3.409, 15.531], [9.301, 8.12, 17.395], [9.115, 0.258, 20.77], [9.352, 4.195, 13.02], [7.254, 8.196, 19.144], [7.764, 2.709, 15.518], [7.692, 10.099, 16.469], [0.897, 4.955, 16.58], [2.81, 0.814, 16.234], [1.866, 4.276, 12.428], [7.012, 7.225, 16.307], [5.618, 3.614, 17.306], [7.614, 8.542, 17.31], [6.94, 0.406, 18.944], [9.109, 5.572, 15.558]]}, "structure_after_r2SCAN": {"cell_angstrom": [10.5, 10.5, 30.0], "elements": "O O O Si O Si O Si O O O Si Si O Si O Si O O Si O O O Si Si O O O Si Si O Si O Si O Si O Si O Si O O Si O Si O O O O Si O O O O O O O O O O Si O Si O Si O O O O O Si O O O O O Hf O Hf Hf Hf Hf O O O O Hf O O Hf O O Hf O O Hf O O Hf O O O Hf O O O O Hf O Hf Hf O O O Hf O Hf O Hf O Hf O O Hf O O O O O O O O O O Hf Hf O Hf O Hf O O Hf O O O O O Mo Mo O O O O O Ta Mo Mo O Ta O O O O O O O Mo O O O O Mo O O", "tags": "0001011001011100000101101101110001101010100110110100101011000011010100011111211122112121222222122211211121212212221112121112222121121121221221121111111111111111111111111111111", "positions_angstrom": [[5.747, 2.725, 7.4], [1.735, 3.892, 5.431], [0.318, 4.396, 7.578], [6.318, 3.024, 8.892], [6.294, 5.914, 7.26], [4.676, 3.359, 11.324], [1.607, 3.766, 9.721], [0.259, 4.372, 5.95], [9.318, 0.576, 5.169], [9.087, 6.812, 11.479], [5.131, 6.697, 5.164], [9.745, 9.79, 10.529], [0.63, 4.886, 9.074], [0.639, 2.163, 11.711], [8.843, 1.992, 5.83], [10.344, 5.91, 5.547], [7.461, 5.685, 8.362], [9.013, 8.357, 5.809], [1.593, 8.544, 7.533], [6.69, 9.226, 10.786], [6.5, 4.325, 5.209], [5.61, 9.047, 9.598], [10.041, 10.26, 12.061], [5.953, 2.95, 5.811], [1.503, 8.013, 9.074], [6.574, 7.908, 11.775], [3.918, 0.04, 8.396], [8.462, 1.831, 12.083], [9.159, 5.17, 11.432], [4.224, 8.952, 8.766], [9.634, 3.344, 5.34], [9.035, 6.769, 6.011], [1.346, 0.962, 8.202], [1.776, 3.187, 11.232], [5.87, 2.54, 12.046], [6.416, 5.857, 5.63], [0.368, 8.782, 9.938], [2.049, 9.017, 6.051], [6.962, 1.817, 9.774], [10.226, 0.905, 8.232], [7.11, 6.585, 9.63], [4.352, 7.884, 7.503], [3.193, 3.701, 6.159], [1.206, 6.406, 9.109], [7.447, 6.698, 11.203], [0.735, 9.336, 5.193], [2.987, 8.36, 9.661], [7.474, 5.106, 11.687], [9.304, 1.963, 7.398], [7.009, 1.576, 11.407], [8.743, 6.346, 7.584], [9.842, 10.011, 7.506], [9.795, 4.76, 10.023], [4.4, 3.028, 5.246], [8.242, 9.205, 10.274], [3.531, 5.275, 6.64], [5.109, 3.643, 9.781], [3.262, 2.534, 11.341], [7.236, 1.981, 5.494], [2.794, 10.474, 6.158], [9.833, 9.723, 5.906], [7.792, 6.409, 5.056], [9.983, 1.338, 12.545], [7.216, 3.483, 18.647], [3.943, 6.858, 6.266], [9.773, 0.73, 9.748], [7.516, 4.09, 8.679], [6.737, 5.469, 14.628], [2.828, 7.73, 5.453], [3.059, 2.506, 7.281], [2.815, 0.906, 7.511], [6.494, 10.559, 11.653], [6.518, 6.162, 17.964], [5.382, 8.633, 20.662], [4.462, 6.617, 15.98], [8.97, 2.36, 16.9], [0.184, 6.14, 23.883], [1.991, 7.93, 20.683], [6.998, 2.28, 16.736], [0.105, 1.745, 20.284], [1.935, 8.804, 22.778], [7.183, 6.141, 23.883], [0.534, 8.466, 18.637], [5.064, 1.658, 16.049], [7.185, 7.393, 22.299], [2.069, 3.37, 20.565], [8.933, 8.804, 22.781], [3.42, 5.661, 19.296], [7.182, 4.669, 22.495], [5.43, 3.553, 22.785], [0.183, 9.919, 22.495], [8.932, 4.993, 24.31], [7.185, 0.888, 23.889], [7.181, 2.142, 22.307], [8.916, 3.342, 20.674], [0.184, 0.887, 23.889], [5.438, 10.241, 24.31], [1.933, 4.991, 24.313], [3.664, 3.084, 16.287], [0.19, 3.055, 18.737], [7.186, 9.922, 22.492], [3.889, 8.363, 18.711], [7.184, 7.478, 20.118], [3.729, 3.327, 18.417], [5.428, 2.185, 24.262], [9.623, 5.458, 17.218], [1.932, 7.433, 24.251], [0.021, 7.336, 20.212], [5.433, 7.436, 24.253], [3.682, 6.14, 23.881], [9.122, 4.414, 18.912], [3.68, 4.667, 22.493], [8.931, 10.239, 24.313], [8.935, 2.183, 24.262], [5.182, 10.003, 18.93], [0.464, 5.489, 19.614], [1.844, 4.358, 18.727], [1.931, 2.181, 24.264], [0.22, 2.168, 15.997], [5.431, 4.995, 24.307], [5.336, 4.63, 19.029], [5.418, 3.375, 20.577], [4.189, 10.036, 14.269], [1.931, 3.55, 22.788], [0.183, 7.392, 22.298], [3.684, 7.393, 22.298], [1.936, 10.238, 24.308], [5.565, 6.173, 20.345], [8.936, 7.434, 24.255], [0.466, 10.991, 17.052], [5.386, 0.82, 20.482], [0.183, 2.14, 22.306], [1.816, 0.779, 20.357], [1.666, 3.534, 16.718], [8.931, 3.552, 22.787], [3.515, 1.828, 20.13], [3.68, 2.142, 22.306], [5.436, 8.804, 22.779], [8.903, 8.49, 20.693], [3.686, 0.888, 23.888], [3.688, 9.92, 22.495], [8.607, 6.138, 19.82], [7.189, 1.879, 20.14], [0.183, 4.667, 22.496], [1.476, 5.547, 14.53], [4.394, 4.74, 12.121], [3.343, 6.918, 13.241], [3.711, 0.704, 18.452], [6.034, 6.073, 16.175], [3.022, 5.284, 13.335], [1.692, 6.029, 17.233], [10.275, 1.516, 14.127], [0.345, 7.707, 15.709], [2.48, 9.355, 16.363], [5.255, 9.687, 16.793], [0.662, 9.17, 16.981], [3.858, 10.492, 15.833], [8.579, 4.595, 14.256], [3.73, 4.271, 14.683], [3.782, 7.322, 20.186], [10.037, 4.08, 15.245], [9.107, 9.152, 16.862], [8.876, 0.826, 20.138], [9.624, 4.301, 12.691], [6.988, 8.812, 18.528], [7.619, 3.213, 14.89], [7.371, 10.833, 15.763], [0.458, 5.911, 15.993], [2.619, 1.442, 15.628], [1.759, 4.554, 12.15], [6.942, 7.861, 15.853], [5.568, 4.176, 16.764], [7.361, 9.358, 16.732], [6.723, 0.934, 18.285], [9.047, 6.227, 14.714]]}, "run_times": ["melt and quench of 2 cells with the learned potential PET-MAD, 64 runs (175 atoms): 2,414 to 6,155 s each on 4 vCPUs (AMD EPYC, Intel Xeon).", "r²SCAN relaxation, 128 runs (175 atoms): 132 to 1,248 s each on 16 vCPUs (AMD EPYC, Intel Xeon).", "HSE06 single point, 4 runs (175 atoms): 655 to 1,782 s each on 16 vCPUs (AMD EPYC, Intel Xeon)."]}